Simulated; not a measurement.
{"material": "amorphous SiO₂/largely crystalline HfO₂ with an oxide layer of 75% Y and 25% Sr", "family": "dipole layers between amorphous silica and largely crystalline hafnia", "design": {"dopant": "Sr", "codopant": "Y", "share": 75}, "added_cations_1e14_per_cm2": {"Sr": 1.81, "Y": 5.44}, "method": "Learned potentials made this structure. NEP89 quenched the two films, and PET-MAD relaxed them, and then, with every mass set to 25 u, melted the middle of the stack at 5000 K, held it at 3200 K for 4.5 ps, cooled it to 1400 K in 9 ps and then to 100 K, and relaxed it. r²SCAN at 500 eV (PAW, Γ point, dipole correction) then relaxed it for up to 12 steps, towards 0.12 eV/Å. Atoms tagged 0 stayed where the potentials put them, and those tagged 2 moved as one body. The undoped stacks' and crystalline oxides' values were calculated beforehand in the DFT code, with the same PAW files. A threshold shift is the vacuum step of a blank, which is the same stack with a layer of HfO₂, less this stack's.", "check_against_measurements": "This method missed its check: for six elements, differences between mean shifts were 0.32 V off, where 0.25 was allowed and predicting no change gives 0.44. That supports a large change's direction, and not its size. The other quantities are unchecked. Measured with Sr alone, in other stacks: the most negative of five caps of unknown dose (Kirsch et al., Applied Physics Letters, 2008), whose shifts were 0.25 to 0.6 V in size (Sivasubramani et al., VLSI Symposium 2007). Measured with Y alone, in other stacks: −0.14 V for 0.1 nm of its oxide, and −0.22 V for 0.7 nm (Zheng et al., IEEE Transactions on Electron Devices, 2022).", "limits": "There is no silicon channel, gate metal or fixed charge, and the layer was put at the interface by hand. The potentials have no explicit long-range electrostatics. PET-MAD's energies favour large dipoles more than r²SCAN's do, so it probably exaggerates differences between layers. The slab's free faces can set its gap. The melt's height is fixed by an assumed volume for each oxide, which the added thickness mostly repeats.", "note": "This is one small glass. Its step scatters from glass to glass by 0.6 to 1.2 V, depending on the layer, so only the mean of many is a prediction. A state's shares are as the DFT code divides it among the atoms, and another division would give other shares.", "zero_of_the_shifts": "The blank only adds HfO₂ to HfO₂, which should shift nothing, yet its vacuum step lies 0.26 ± 0.05 V from that of the stack with no layer, for an unknown cause. So the zero of these shifts is unsure by about that much, and those from the blank were mostly more negative than the measured ones.", "threshold_shift_of_all_cells_V": {"mean": -0.587, "standard_error": 0.08, "cells": 128, "mean_from_the_stack_with_no_layer": -0.322}, "r2SCAN": {"vacuum_step_hafnia_less_silica_eV": 0.453, "slab_gap_eV": 3.747, "highest_filled_state_shares": {"O": 0.96, "Si": 0.0, "Hf": 0.04, "Sr": 0.0, "Y": 0.0}, "lowest_empty_state_shares": {"O": 0.71, "Si": 0.23, "Hf": 0.0, "Sr": 0.03, "Y": 0.02}, "threshold_shift_V": -1.849, "largest_force_left_eV_per_angstrom": 0.099, "dopants": {"Sr": {"effective_coordination_number": 5.32, "oxygen_bond_angstrom": 2.553, "share_of_its_oxygens_on_Si": 0.67, "share_of_its_oxygens_on_Hf": 0.42}, "Y": {"effective_coordination_number": 5.65, "oxygen_bond_angstrom": 2.303, "share_of_its_oxygens_on_Si": 0.5, "share_of_its_oxygens_on_Hf": 0.58}}, "Si_O_Si_bridges": 42, "oxygens_on_one_Si": 12, "O_O_bonds": 0}, "structure_from_the_learned_potentials": {"cell_angstrom": [10.5, 10.5, 29.0], "elements": "O O Si O Si O O O O O Si Si O O O O O O O Si O O Si O O O O O Si O O O O Si O Si O Si O O Si O O O Si O O O Si O Si Si Si Si Si O O O O O O O O O Si Si Si Si O Si O Si O O O Hf O O O O O O O Hf Hf O O O O O Hf Hf O O O O O O Hf Hf O O Hf O Hf O O Hf Hf O Hf Hf O O Hf O Hf O O Hf O O O O O O Hf O Hf O O Hf O O O Hf O Hf Hf O O Hf Hf O O Sr Y Sr Y O O Y O Y Y O O Y O O O O O", "tags": "1110110010000111110001001100101010111010100110110100000000110000011111112122121211122221112122111121111112211221122212222121222211221112112221121111111111111111111", "positions_angstrom": [[10.368, 1.447, 8.924], [10.252, 4.653, 9.484], [1.265, 0.71, 9.223], [2.556, 7.418, 8.647], [9.249, 1.333, 12.224], [0.302, 8.013, 13.02], [2.048, 0.667, 7.82], [3.734, 3.728, 5.886], [1.373, 9.629, 9.753], [0.396, 8.59, 7.602], [4.088, 7.032, 8.297], [5.14, 9.681, 6.768], [4.251, 5.845, 7.209], [3.029, 9.401, 14.268], [8.28, 8.734, 13.377], [7.274, 4.157, 12.552], [0.278, 7.288, 9.919], [0.89, 5.539, 11.713], [7.866, 5.01, 7.497], [4.957, 4.532, 6.571], [5.914, 10.472, 7.969], [8.362, 10.431, 8.946], [1.022, 4.642, 8.46], [4.654, 8.32, 7.507], [4.94, 0.562, 13.076], [6.53, 9.179, 10.268], [7.579, 8.41, 7.798], [7.849, 2.363, 8.237], [7.271, 4.788, 14.082], [9.134, 9.117, 5.726], [8.183, 1.3, 13.416], [1.551, 3.405, 7.548], [7.094, 4.314, 9.879], [1.189, 8.236, 8.95], [9.983, 10.35, 12.114], [10.25, 5.893, 10.574], [3.566, 5.77, 11.66], [7.139, 3.821, 8.317], [2.435, 3.471, 11.949], [9.204, 5.132, 5.354], [2.317, 4.882, 11.199], [6.347, 9.361, 5.692], [3.873, 10.435, 6.094], [2.246, 4.851, 9.558], [3.614, 0.395, 14.03], [7.524, 7.031, 5.611], [6.299, 6.259, 11.623], [0.104, 2.278, 12.495], [2.306, 0.413, 6.236], [1.872, 1.404, 10.562], [7.704, 5.474, 5.949], [7.001, 9.549, 8.792], [0.225, 5.644, 5.742], [2.143, 3.384, 6.006], [7.676, 8.526, 6.173], [5.615, 3.677, 7.788], [6.231, 4.824, 5.542], [2.024, 1.841, 5.503], [4.847, 6.773, 9.657], [8.592, 1.792, 10.806], [0.423, 7.21, 5.286], [0.58, 5.734, 7.336], [1.295, 9.807, 5.571], [1.266, 4.502, 5.177], [0.193, 8.676, 6.011], [4.816, 6.743, 11.27], [7.375, 5.109, 11.249], [8.768, 1.429, 9.226], [8.788, 5.925, 11.19], [9.814, 9.242, 13.34], [2.364, 1.104, 13.16], [1.677, 2.058, 12.053], [9.149, 6.923, 21.988], [7.707, 0.54, 16.397], [7.4, 9.675, 23.761], [5.652, 8.386, 23.382], [7.146, 7.332, 16.662], [2.154, 4.403, 21.798], [4.224, 6.04, 16.779], [3.904, 1.993, 23.82], [9.104, 5.364, 18.15], [0.718, 4.291, 15.251], [6.073, 9.295, 14.718], [9.156, 3.144, 23.386], [0.401, 0.559, 22.287], [5.658, 4.394, 21.801], [0.405, 1.993, 23.815], [2.712, 0.788, 18.704], [10.145, 10.252, 17.877], [7.295, 2.998, 19.661], [9.15, 8.387, 23.38], [9.338, 9.72, 19.649], [3.897, 9.677, 23.756], [7.401, 7.235, 23.808], [1.509, 1.105, 16.491], [3.824, 3.584, 15.845], [6.247, 4.984, 18.039], [5.412, 7.648, 18.941], [7.401, 5.804, 22.282], [7.5, 1.597, 18.128], [7.662, 0.245, 19.604], [3.845, 5.609, 20.056], [7.152, 6.82, 18.53], [0.51, 3.082, 19.832], [3.541, 7.292, 18.365], [3.899, 7.237, 23.808], [3.902, 4.432, 23.754], [2.174, 4.304, 19.581], [0.803, 1.45, 18.522], [0.397, 9.678, 23.752], [3.9, 5.806, 22.282], [5.545, 4.474, 16.27], [7.383, 5.55, 20.222], [7.406, 1.991, 23.823], [3.902, 0.559, 22.294], [0.403, 4.434, 23.749], [2.348, 4.902, 16.142], [5.655, 9.645, 21.803], [2.152, 6.925, 21.984], [5.656, 3.141, 23.388], [2.154, 1.673, 22.0], [8.943, 7.863, 19.041], [5.651, 6.919, 21.991], [1.588, 8.161, 18.64], [2.149, 9.649, 21.798], [9.154, 4.398, 21.798], [2.154, 3.145, 23.384], [5.655, 1.67, 22.006], [3.487, 1.917, 17.308], [5.741, 2.306, 17.194], [9.152, 1.673, 22.002], [7.403, 0.556, 22.295], [0.404, 5.612, 20.1], [0.301, 0.434, 20.226], [4.559, 8.07, 12.14], [2.15, 8.389, 23.377], [1.962, 5.721, 18.009], [5.624, 4.176, 19.768], [0.401, 5.808, 22.276], [7.406, 4.431, 23.756], [9.146, 9.648, 21.801], [9.178, 4.078, 19.626], [0.109, 6.796, 18.321], [0.402, 7.238, 23.804], [8.616, 5.582, 14.299], [10.043, 2.114, 15.385], [4.431, 7.681, 15.136], [2.222, 8.909, 12.075], [0.142, 6.244, 14.412], [3.477, 8.573, 16.855], [4.012, 3.148, 19.205], [6.36, 9.396, 12.434], [9.292, 2.462, 17.996], [6.295, 1.286, 14.933], [8.044, 8.929, 15.666], [0.005, 7.404, 16.367], [10.142, 9.856, 14.816], [1.369, 9.364, 16.526], [4.079, 1.024, 15.448], [2.424, 6.419, 14.83], [1.956, 3.239, 17.741], [5.909, 5.617, 14.568], [7.037, 3.486, 15.099]]}, "structure_after_r2SCAN": {"cell_angstrom": [10.5, 10.5, 29.0], "elements": "O O Si O Si O O O O O Si Si O O O O O O O Si O O Si O O O O O Si O O O O Si O Si O Si O O Si O O O Si O O O Si O Si Si Si Si Si O O O O O O O O O Si Si Si Si O Si O Si O O O Hf O O O O O O O Hf Hf O O O O O Hf Hf O O O O O O Hf Hf O O Hf O Hf O O Hf Hf O Hf Hf O O Hf O Hf O O Hf O O O O O O Hf O Hf O O Hf O O O Hf O Hf Hf O O Hf Hf O O Sr Y Sr Y O O Y O Y Y O O Y O O O O O", "tags": "1110110010000111110001001100101010111010100110110100000000110000011111112122121211122221112122111121111112211221122212222121222211221112112221121111111111111111111", "positions_angstrom": [[10.363, 1.404, 8.848], [10.24, 4.624, 9.459], [1.26, 0.704, 9.219], [2.556, 7.418, 8.647], [9.278, 1.359, 12.131], [0.416, 8.074, 12.808], [2.048, 0.667, 7.82], [3.734, 3.728, 5.886], [1.398, 9.629, 9.752], [0.396, 8.59, 7.602], [4.088, 7.032, 8.297], [5.14, 9.681, 6.768], [4.251, 5.845, 7.209], [3.15, 9.434, 14.184], [8.417, 8.731, 13.291], [7.478, 4.083, 12.52], [0.266, 7.266, 9.866], [0.825, 5.513, 11.688], [7.866, 5.01, 7.497], [4.957, 4.532, 6.571], [5.914, 10.472, 7.969], [8.344, 10.438, 8.982], [1.022, 4.642, 8.46], [4.654, 8.32, 7.507], [4.989, 0.587, 12.924], [6.506, 9.123, 10.232], [7.579, 8.41, 7.798], [7.849, 2.363, 8.237], [7.419, 4.793, 14.023], [9.134, 9.117, 5.726], [8.171, 1.245, 13.274], [1.551, 3.405, 7.548], [7.098, 4.255, 9.869], [1.189, 8.236, 8.95], [9.972, 10.385, 11.899], [10.217, 5.889, 10.526], [3.456, 5.937, 11.63], [7.139, 3.821, 8.317], [2.47, 3.514, 11.928], [9.204, 5.132, 5.354], [2.287, 4.927, 11.195], [6.347, 9.361, 5.692], [3.873, 10.435, 6.094], [2.237, 4.864, 9.553], [3.699, 0.431, 13.913], [7.524, 7.031, 5.611], [6.239, 6.049, 11.622], [0.132, 2.289, 12.458], [2.306, 0.413, 6.236], [1.868, 1.48, 10.498], [7.704, 5.474, 5.949], [7.001, 9.549, 8.792], [0.225, 5.644, 5.742], [2.143, 3.384, 6.006], [7.676, 8.526, 6.173], [5.615, 3.677, 7.788], [6.231, 4.824, 5.542], [2.024, 1.841, 5.503], [4.856, 6.792, 9.659], [8.638, 1.901, 10.74], [0.423, 7.21, 5.286], [0.58, 5.734, 7.336], [1.295, 9.807, 5.571], [1.266, 4.502, 5.177], [0.193, 8.676, 6.011], [4.854, 6.735, 11.28], [7.413, 5.035, 11.228], [8.778, 1.438, 9.199], [8.738, 5.976, 11.08], [9.926, 9.293, 13.152], [2.418, 1.12, 13.074], [1.706, 2.089, 12.011], [9.2, 7.0, 21.759], [7.862, 0.618, 16.247], [7.45, 9.752, 23.533], [5.703, 8.463, 23.153], [7.022, 7.508, 16.427], [2.204, 4.48, 21.569], [4.304, 6.039, 16.64], [3.954, 2.07, 23.592], [9.176, 5.426, 17.906], [0.805, 4.365, 15.041], [6.248, 9.452, 14.616], [9.206, 3.221, 23.157], [0.452, 0.636, 22.059], [5.708, 4.471, 21.572], [0.456, 2.07, 23.586], [2.793, 0.924, 18.6], [10.213, 10.318, 17.659], [7.346, 3.085, 19.462], [9.201, 8.464, 23.152], [9.398, 9.78, 19.435], [3.947, 9.754, 23.527], [7.451, 7.312, 23.58], [1.633, 1.139, 16.331], [3.876, 3.611, 15.622], [6.383, 5.05, 17.808], [5.468, 7.675, 18.786], [7.452, 5.88, 22.053], [7.576, 1.683, 17.958], [7.734, 0.31, 19.394], [3.876, 5.689, 19.834], [7.192, 6.903, 18.284], [0.571, 3.155, 19.646], [3.596, 7.327, 18.206], [3.949, 7.314, 23.579], [3.952, 4.509, 23.525], [2.204, 4.384, 19.361], [0.876, 1.504, 18.347], [0.448, 9.755, 23.524], [3.95, 5.883, 22.053], [5.608, 4.445, 16.114], [7.441, 5.65, 19.982], [7.456, 2.068, 23.594], [3.953, 0.636, 22.065], [0.454, 4.51, 23.52], [2.438, 4.96, 15.949], [5.706, 9.722, 21.574], [2.203, 7.002, 21.755], [5.706, 3.218, 23.16], [2.205, 1.75, 21.771], [8.971, 7.951, 18.738], [5.702, 6.996, 21.763], [1.623, 8.23, 18.398], [2.2, 9.726, 21.569], [9.204, 4.475, 21.57], [2.205, 3.222, 23.155], [5.705, 1.747, 21.778], [3.542, 1.987, 17.136], [5.824, 2.343, 16.987], [9.203, 1.75, 21.773], [7.454, 0.633, 22.066], [0.444, 5.692, 19.859], [0.351, 0.493, 20.007], [4.763, 8.046, 12.2], [2.201, 8.466, 23.148], [1.995, 5.795, 17.789], [5.702, 4.294, 19.55], [0.451, 5.885, 22.047], [7.457, 4.508, 23.528], [9.196, 9.725, 21.573], [9.244, 4.16, 19.412], [0.15, 6.87, 18.082], [0.452, 7.314, 23.575], [8.705, 5.678, 14.186], [10.111, 2.183, 15.281], [4.719, 7.757, 15.103], [2.451, 8.817, 12.036], [0.234, 6.328, 14.248], [3.621, 8.632, 16.723], [4.106, 3.299, 18.88], [6.508, 9.495, 12.398], [9.361, 2.549, 17.824], [6.386, 1.298, 14.829], [8.259, 9.01, 15.58], [-0.034, 7.56, 16.141], [10.313, 9.976, 14.578], [1.5, 9.401, 16.306], [4.178, 1.06, 15.314], [2.494, 6.53, 14.708], [1.983, 3.308, 17.532], [6.015, 5.574, 14.435], [7.234, 3.508, 15.047]]}, "run_times": ["melt and quench of 2 cells with the learned potential PET-MAD, 64 runs (163 atoms): 2,223 to 6,086 s each on 4 vCPUs (AMD EPYC, Intel Xeon).", "r²SCAN relaxation, 128 runs (163 atoms): 107 to 1,267 s each on 16 vCPUs (AMD EPYC, Intel Xeon).", "HSE06 single point, 4 runs (163 atoms): 440 to 743 s each on 16 vCPUs (AMD EPYC)."]}